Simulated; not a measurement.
{"formula": "Ba4Ti11O26", "space_group": "P1", "property": "surface energy and band edges", "of": {"face": "(0 1 0)", "terminations": ["half a plane of Ba, with O at 0.80 Å beneath it as cut", "half a plane of Ba, with O at 0.14 Å beneath it as cut"]}, "method": {"name": "r²SCAN on a slab", "program": "dft"}, "notes": ["The cut leaves half of one plane on each side, and a face that ends in a whole plane can have very different values.", "The cut breaks 22.5 Ba–O (2.59 to 3.19 Å) and 1.4 Ti–O (1.97 Å) bonds per nm², for the two new faces together.", "The slab's two sides differ, so its energy and stress are their means, and any pair of numbers is in the order of the terminations.", "The slab is bare and stoichiometric. A learned potential (PET-OMat) chose its cut.", "The remaining notes are on the crystal's structure and ground state.", "In a wide-gap oxide of Ti, V, Nb, Ta, Mo or W, the gap in r²SCAN is typically 0 to 15% below the measured edge of absorption, by our tests."], "caution": "Some of these results are doubtful; see the notes after them.", "values": {"mean_surface_energy_J_per_m2": null, "ionisation_energy_eV": null, "electron_affinity_eV": null}, "structure": {"cell": {"a": 7.769, "b": 7.886, "c": 9.938, "alpha": 91.8, "beta": 113.01, "gamma": 104.22}, "sites": [["Ba", "1a", 0, 0, 0], ["Ba", "1a", 0.1627, 0.798, 0.4339], ["Ba", "1a", 0.5135, 0.9904, 0.0004], ["Ba", "1a", 0.6832, 0.7987, 0.4357], ["Ti", "1a", 0.041, 0.5591, 0.7904], ["Ti", "1a", 0.1557, 0.2394, 0.6748], ["Ti", "1a", 0.2349, 0.6603, 0.127], ["Ti", "1a", 0.3424, 0.4285, 0.4612], ["Ti", "1a", 0.3741, 0.3995, 0.0114], ["Ti", "1a", 0.4549, 0.1422, 0.3256], ["Ti", "1a", 0.5479, 0.5709, 0.7954], ["Ti", "1a", 0.6503, 0.2376, 0.6721], ["Ti", "1a", 0.843, 0.4253, 0.4583], ["Ti", "1a", 0.8507, 0.4028, 0.0109], ["Ti", "1a", 0.9528, 0.1406, 0.3227], ["O", "1a", 0.0328, 0.0519, 0.5282], ["O", "1a", 0.0934, 0.3872, 0.4763], ["O", "1a", 0.1059, 0.4229, 0.9874], ["O", "1a", 0.1617, 0.7554, 0.9326], ["O", "1a", 0.2218, 0.1618, 0.8493], ["O", "1a", 0.2239, 0.1773, 0.3409], ["O", "1a", 0.2826, 0.4999, 0.803], ["O", "1a", 0.3049, 0.5651, 0.3143], ["O", "1a", 0.3487, 0.9048, 0.2291], ["O", "1a", 0.3955, 0.2408, 0.1456], ["O", "1a", 0.4095, 0.3001, 0.6545], ["O", "1a", 0.4582, 0.6211, 0.115], ["O", "1a", 0.4684, 0.6308, 0.6014], ["O", "1a", 0.5314, 0.0482, 0.524], ["O", "1a", 0.5847, 0.3776, 0.4704], ["O", "1a", 0.5935, 0.4145, 0.9676], ["O", "1a", 0.6493, 0.78, 0.89], ["O", "1a", 0.7216, 0.1649, 0.8478], ["O", "1a", 0.7217, 0.1772, 0.3461], ["O", "1a", 0.7829, 0.4999, 0.8015], ["O", "1a", 0.812, 0.5632, 0.3306], ["O", "1a", 0.8547, 0.9266, 0.2346], ["O", "1a", 0.8853, 0.2496, 0.1446], ["O", "1a", 0.9158, 0.3058, 0.6661], ["O", "1a", 0.973, 0.6416, 0.6161], ["O", "1a", 0.982, 0.6253, 0.115]], "relaxed_in": "r²SCAN", "starting_structure": "a calculated one from the Materials Project", "slab": {"atoms": 123, "thickness_A": 22.7, "surface_cell": {"a": 7.77, "b": 9.94, "gamma": 67.0}}}, "ground_state": {"method": "r²SCAN", "program": "dft", "energy_above_hull_meV_per_atom": 35, "magnetic_order": "none"}, "notes_on_the_results": {"notes": ["As cut, the slab has an electric field inside, from a polar cut or from charge that passes between its sides, and it wasn't relaxed. Another termination of this face needn't have one. Such a field tilts a slab's levels, and makes its energy depend on its thickness. So its figures are unreliable, and none is given as a value.", "The remaining notes are on the crystal's structure and ground state.", "Another structure of this formula, one from the Materials Project in space group P1 too but with its atoms arranged differently, lies 12 meV per atom below the crystal."], "on_the_method": {"known_error": "None applies, since it gives no value."}}, "run_times": {"this_property": ["The learned potential PET-OMat, first guess at the structure, which DFT may not use (41 atoms): 20 s on 4 vCPUs (AMD EPYC).", "The learned potential PET-OMat, screening and relaxations of candidate slabs, 6 runs: from 2.4 min (at most 128 atoms, 1 face) to 11 min (at most 128 atoms, 13 faces) on 16 vCPUs, summing to 28 min.", "r²SCAN single point, 30 runs: from 12 s (41 atoms, 36 k-points) to 21 min (123 atoms, 42 k-points, cell with vacuum) on 16 vCPUs, summing to 3.0 h.", "r²SCAN single point (205 atoms, 28 k-points, cell with vacuum): 11 min on 32 vCPUs (Intel Xeon).", "r²SCAN relaxation in a fixed cell, 2 runs (3 k-points, cell with vacuum, 9 steps): 3.8 min (123 atoms) and 6.1 min (205 atoms) on 16 vCPUs (Intel Xeon).", "r²SCAN single point with band energies, 3 runs: from 16 s (41 atoms, 18 k-points, bands at 1 k-point) to 11 min (205 atoms, 6 k-points, bands at 17 k-points, cell with vacuum) on 16 vCPUs (Intel Xeon), summing to 12 min.", "HSE06 single point with band energies (41 atoms, 12 k-points, bands at 4 k-points): 1.9 min on 16 vCPUs (Intel Xeon).", "HSE06 single point (123 atoms, 2 k-points, cell with vacuum): 5.1 min on 16 vCPUs (Intel Xeon).", "Together these used 70 vCPU-hours.", "These runs were for 9 cuts of its faces together."]}}